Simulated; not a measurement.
{"property": "core-level binding energies and their shifts (XPS)", "surface": "4H-SiC(0001), with one OH on each top Si atom", "species": "IMe (1,3-dimethylimidazol-2-ylidene), after a reaction on the surface. It has become C5H9N2 (with H from the slab, with no bond to the surface). Within the slab 1 O–H bond opened.", "structure_from": "r²SCAN+rVV10 in our DFT code relaxed it, after a search with a learned potential. That search was for the whole adsorbate and met this product on the way, so other products may lie lower, and the barrier to it wasn't calculated. In that functional it lies at -0.98 eV from the clean slab and the free adsorbate.", "slab": "The slab was cut from the bulk crystal, with 4 bilayers and an H-capped back. The lowest bilayer and its H are held. The best arrangements from annealing with the learned potential PET-MAD-S were at most 0.01 eV lower in DFT. Here its cell has 53 C, 48 Si, 32 H, 12 O and 2 N in all, on 0.98 nm², which makes 1.02 of the added species per nm². The full, ordered layer is an idealised ending. It ends on a hexagonally stacked bilayer, which is one of this polytype's two sorts of terrace.", "definition": "A binding energy is the energy that takes one electron out of that atom's core shell, with the other electrons relaxed and the nuclei held, as in the main line of an X-ray photoelectron spectrum (XPS). It counts from the clean face's vacuum level, with the substrate's own lines held where they are on the clean face, as spectra are aligned in practice. A measured spectrum counts from the sample's Fermi level, and so lies several eV lower, so it's the distances between the lines here, the substrate's included, that compare with one. A shift is this line less the other, so that a positive one is a higher binding energy. Its initial-state part is the change in the depth of the shell's Kohn–Sham level without a hole, and its final-state part is the rest, which is negative where the hole is better screened. Satellites, multiplets and vibrations are left out.", "method": "Plane-wave PAW DFT in VASP 6.6.1, in r²SCAN, HSE06 and PBEsol, all on that one structure, with a cutoff of 450 eV, real-space projectors, Gaussian smearing of 0.05 eV, the Γ point, and the Coulomb kernel cut off across the vacuum. The PAW files are C, Si_GW, H, O and N_GW. Each energy is the difference of two self-consistent total energies, with and without the hole (ΔSCF). The hole is spherical and has no spin, and the rest of the core is frozen. The runs have no spin. The electron leaves the slab. Our own classical correction turns the thin slab, with a hole in every cell, into a thick solid with one hole. It treats the hole as a charge in a layered dielectric (after Komsa and Pasquarello, Phys. Rev. Lett. 110, 095505, 2013), whose permittivity is the slab's own answer to a field in r²SCAN. With a hole the bands' fillings are held, with few or no empty bands, so VASP's warnings of too few bands and of their order are expected. The energy is minimised until a step gains under 3 meV, or for at most 16 steps (twice, if those still gain over 30), in PBEsol from the ground state's orbitals, and then in each other functional from the last one's. That aims at the state which grows out of the ground state, though where the hole pulls an empty level down, electrons can drift into it. Charges are Bader's, from critic2, and count the hole's own. They're only a rough guide to a shift, since a hole makes its atom's basin swell, and the border between two atoms of one element moves easily. So a species' gain of Bader electrons overstates what the hole draws from the slab, most of all where its atom is bonded to the surface. A bond here is a distance within about 0.4 Å of the sum of two covalent radii.", "scale": "The calculation gives only differences, so each functional is made to match one measured line of each element, which no shift depends on: N 1s at 405.52 eV in NH3 gas (as given by Jana and Herbert, 2023); C 1s at 290.84 eV in CH4 gas (as given by Wang and Chong, 2025); O 1s at 539.9 eV in H2O gas (as given by Ozaki et al., 2016); Si 2p3/2 at 107.1 eV in SiH4 gas (our estimate from the 107.3 eV that Ozaki et al., 2016 give for Si 2p, which we take for the doublet's centre).", "known_errors": "Our lab check was on bare and ended faces of Si, Ge, diamond and SiC, small organic molecules on Si and Ge, and bare III–V faces. r²SCAN missed 31 measured shifts between two lines of one element in one sample by 0.12 eV on average, or 25% of their mean size (HSE06 by 0.12 eV and PBEsol by 0.14 eV), and by 0.6 at most, and had the right sign in 24 of the 25 of 0.2 eV or more. It missed 6 distances between lines of unlike elements by 0.17 eV on average, or 0.06% (HSE06 by 0.16 eV and PBEsol by 0.24 eV), and by 0.3 at most. In a change of those from one species or surface to another it missed by 0.23 eV, or 25% of the changes' mean size. That met our own marks. On the molecules by which we chose the PAW files, r²SCAN's shifts differed on average from those of all-electron PySCF, whose whole core relaxes, by 0.04 eV for N (1%; 8 molecules; 0.02 eV in the final-state part alone), 0.05 eV for C (1%; 10 molecules; 0.03 eV in the final-state part alone), 0.03 eV for O (2%; 8 molecules; 0.05 eV in the final-state part alone) and 0.18 eV for Si (7%; 6 molecules; 0.11 eV in the final-state part alone). In tests on a few insulators and semiconductors, a line moved by 0.03 eV on average and 0.16 at most with the holes twice as far apart, at the same coverage (21 holes, in PBEsol); by 0.03 eV on average and 0.10 at most with a thicker slab (9 holes, in PBEsol); by 0.01 eV on average and 0.08 at most with a finer k-mesh (15 holes, in PBEsol); by 0.03 eV on average and 0.13 at most with a cutoff of 600 eV and exact projectors (9 holes, in r²SCAN). Between our thin slabs of one compound, the distance of the substrate's own lines from each other varies by up to about 0.4 eV (0.7 in SrTiO₃). No shift of a surface species from a free molecule was checked against measurements, and such a one also has the error of the face's vacuum level. The lines are for this coverage, and include the field of the species in the other cells. In three PBEsol tests outside metals, a quarter of the coverage moved a line by 0.14 to 0.37 eV, or 14 to 27% of the species' change to the vacuum level. A line also depends on its structure: bonds 0.02 Å shorter moved one molecule's Hf 4f by 0.22 eV.", "substrate": {"about": "Its own lines are of a hole on one atom near the clean slab's middle, which is only 6 Å under its outermost atoms, moved by their initial-state shifts to the mean of that element's atoms there.", "binding_energy_eV": {"Si 2p3/2": {"r²SCAN": 105.33, "HSE06": 105.47, "PBEsol": 105.29}, "C 1s": {"r²SCAN": 287.65, "HSE06": 287.85, "PBEsol": 287.87}}, "electronic_permittivity_in_the_slab's_middle_in_r²SCAN": 6.6, "change_of_the_vacuum_level_from_the_clean_face's_in_r²SCAN_eV": -2.16}, "lines": [{"line": "N 1s", "atom": "N1", "which_is": "N in C5H9N2 (which has no bond to the surface), bonded to 3 C", "atoms_like_it_with_itself": 2, "bond_lengths_ang": {"C": [1.34, 1.38, 1.45]}, "height_over_the_clean_face's_outermost_heavy_atom_ang": 2.9, "doubt": "Its energy was slow to settle, probably as electrons drifted into a level that the hole pulls down. So every functional's value may include some or all of that transfer, and a measured line may be split, or lie higher. ", "binding_energy_eV": {"r²SCAN": 407.55, "HSE06": 407.68, "PBEsol": 407.58}, "shifts": [{"from": "free IMe's N bonded to 3 C", "eV": {"r²SCAN": 1.75, "HSE06": 1.84, "PBEsol": 1.61}, "initial-state_part_in_r²SCAN_eV": 2.76, "final-state_part_in_r²SCAN_eV": -1.01}], "in_r²SCAN": {"bader_charge_without_and_with_the_hole_e": [-1.34, -1.21], "species'_gain_of_bader_electrons_with_the_hole": 0.12, "range_of_the_like_atoms'_initial-state_shifts_from_this_one_eV": [0.0, 0.05], "correction_for_the_hole's_images_already_included_eV": 4.08}}, {"line": "C 1s", "atom": "C2", "which_is": "C in C5H9N2 (which has no bond to the surface), bonded to H and 2 N", "atoms_like_it_with_itself": 1, "bond_lengths_ang": {"H": [1.12], "N": [1.34, 1.34]}, "height_over_the_clean_face's_outermost_heavy_atom_ang": 2.3, "binding_energy_eV": {"r²SCAN": 292.57, "HSE06": 292.78, "PBEsol": 292.52}, "shifts": [{"from": "the substrate's own line", "eV": {"r²SCAN": 4.92, "HSE06": 4.93, "PBEsol": 4.65}, "initial-state_part_in_r²SCAN_eV": 3.63, "final-state_part_in_r²SCAN_eV": 1.29}, {"from": "free IMe's C bonded to 2 N", "eV": {"r²SCAN": 2.53, "HSE06": 2.54, "PBEsol": 2.33}, "initial-state_part_in_r²SCAN_eV": 3.53, "final-state_part_in_r²SCAN_eV": -1.0}], "in_r²SCAN": {"bader_charge_without_and_with_the_hole_e": [0.99, -0.13], "species'_gain_of_bader_electrons_with_the_hole": 0.11, "correction_for_the_hole's_images_already_included_eV": 4.06}}, {"line": "C 1s", "atom": "C3", "which_is": "C in C5H9N2 (which has no bond to the surface), bonded to 3 H and N", "atoms_like_it_with_itself": 2, "bond_lengths_ang": {"H": [1.09, 1.09, 1.09], "N": [1.45]}, "height_over_the_clean_face's_outermost_heavy_atom_ang": 2.6, "binding_energy_eV": {"r²SCAN": 292.31, "HSE06": 292.38, "PBEsol": 292.21}, "shifts": [{"from": "the substrate's own line", "eV": {"r²SCAN": 4.66, "HSE06": 4.52, "PBEsol": 4.34}, "initial-state_part_in_r²SCAN_eV": 2.52, "final-state_part_in_r²SCAN_eV": 2.14}, {"from": "free IMe's C bonded to 3 H and N", "eV": {"r²SCAN": 0.56, "HSE06": 0.61, "PBEsol": 0.47}, "initial-state_part_in_r²SCAN_eV": 1.65, "final-state_part_in_r²SCAN_eV": -1.09}], "in_r²SCAN": {"bader_charge_without_and_with_the_hole_e": [0.33, -0.75], "species'_gain_of_bader_electrons_with_the_hole": 0.08, "range_of_the_like_atoms'_initial-state_shifts_from_this_one_eV": [0.0, 0.18], "correction_for_the_hole's_images_already_included_eV": 4.02}}, {"line": "C 1s", "atom": "C4", "which_is": "C in C5H9N2 (which has no bond to the surface), bonded to H, C and N", "atoms_like_it_with_itself": 2, "bond_lengths_ang": {"H": [1.08], "C": [1.36], "N": [1.38]}, "height_over_the_clean_face's_outermost_heavy_atom_ang": 4.0, "binding_energy_eV": {"r²SCAN": 292.45, "HSE06": 292.57, "PBEsol": 292.43}, "shifts": [{"from": "the substrate's own line", "eV": {"r²SCAN": 4.8, "HSE06": 4.72, "PBEsol": 4.56}, "initial-state_part_in_r²SCAN_eV": 3.24, "final-state_part_in_r²SCAN_eV": 1.56}, {"from": "free IMe's C bonded to H, C and N", "eV": {"r²SCAN": 1.57, "HSE06": 1.62, "PBEsol": 1.46}, "initial-state_part_in_r²SCAN_eV": 2.48, "final-state_part_in_r²SCAN_eV": -0.91}], "in_r²SCAN": {"bader_charge_without_and_with_the_hole_e": [0.42, -0.77], "species'_gain_of_bader_electrons_with_the_hole": 0.1, "correction_for_the_hole's_images_already_included_eV": 4.18}}, {"line": "O 1s", "atom": "O5", "which_is": "surface O bonded to Si", "atoms_like_it_with_itself": 1, "bond_lengths_ang": {"Si": [1.6]}, "hydrogen_bonds": ["accepted from O, 1.74 Å from the H", "accepted from O, 2.30 Å from the H"], "height_over_the_clean_face's_outermost_heavy_atom_ang": 0.0, "binding_energy_eV": {"r²SCAN": 534.01, "HSE06": 533.96, "PBEsol": 534.14}, "in_r²SCAN": {"bader_charge_without_and_with_the_hole_e": [-1.53, -0.88], "correction_for_the_hole's_images_already_included_eV": 3.43}}], "agreement_of_the_functionals": {"shifts_whose_sign_they_agree_on": 7, "shifts_whose_sign_they_disagree_on": 0, "their_mean_span": "0.22 eV, or 7% of the shifts' mean size"}, "clean_face's_top_atoms'_binding_energies_in_r²SCAN_eV": ["O bonded to H and Si, 0.0 Å deep: 536.83", "C bonded to 4 Si, 2.3 Å deep: 287.61"], "structure": {"about": "In Å, with z along the outward normal. The atoms with lines are numbered, and the rest of the species and the slab's nearest atoms follow.", "cell_ang": [[10.652, 0.0, 0.0], [-5.326, 9.225, 0.0], [0.0, 0.0, 26.0]], "atoms": ["N1 0.00 0.00 0.00", "C2 1.16 -0.21 -0.63", "C3 -0.95 1.05 -0.34", "C4 -0.14 -0.90 1.03", "O5 2.03 1.16 -2.90", "H 1.50 0.33 -1.55", "C 0.98 -1.66 1.04", "N 1.77 -1.22 0.00", "C 3.10 -1.74 -0.30", "H -0.97 1.78 0.47", "H -0.64 1.52 -1.27", "H -1.94 0.62 -0.47", "H -1.01 -0.91 1.66", "H 1.28 -2.48 1.67", "H 3.75 -1.58 0.55", "H 3.02 -2.81 -0.51", "H 3.49 -1.24 -1.18", "Si 1.78 1.16 -4.48", "H 3.55 0.34 -2.74", "O -0.89 2.84 -2.93", "H 3.61 -2.95 -2.63", "O 4.37 -0.21 -2.95", "H 8.80 -0.02 -2.64", "H 3.66 2.73 -2.54", "H -1.69 3.29 -2.61", "O 9.68 -0.34 -2.93", "O 1.80 -2.07 -2.94", "H 1.05 3.67 -2.56", "C 3.52 1.18 -5.24", "O 4.45 -3.34 -2.94", "H 0.99 -2.52 -2.62", "O 7.12 1.06 -2.93", "C 0.85 -0.37 -5.15", "O 4.54 2.75 -2.95", "C 0.85 2.68 -5.17", "O 1.78 4.20 -2.92", "H 6.27 0.73 -2.58", "Si 4.39 -0.34 -4.60", "Si 4.41 2.70 -4.61", "H 6.39 -2.50 -2.57", "Si 1.74 4.22 -4.58"]}, "run_times": ["the ground state of a slab in VASP, in PBEsol and then r²SCAN and then HSE06, with its answer to a field (147 atoms): 1,112 s on 16 vCPUs (Intel Xeon).", "a core hole of a slab in VASP, in PBEsol and then r²SCAN and then HSE06, 5 runs (147 atoms): 555 to 747 s each on 16 vCPUs (AMD EPYC)."]}